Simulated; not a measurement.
{"formula": "Ba2PF", "space_group": "P3m1", "property": "Bader charges", "method": {"name": "r²SCAN+rVV10, with Bader's analysis of the density", "program": "our DFT code", "known_error": "In our tests on over 100 crystals, our DFT code's and VASP's mean charges of an element differed by 0.01 e in the median, and by about 0.3 e at most, in perchlorates, where our DFT code's match a calculation with all the electrons."}, "notes": ["Sites are numbered by element in the order of the structure's list, and are given only where an element's atoms differ by 0.05 e or more.", "A Bader charge is not an oxidation state: in a salt it's usually smaller, and in an alloy it also counts how the atoms share the space.", "Our own script averages the atoms' charges, and gives any maximum of the density on a bond between two like atoms of a non-metal or metalloid to those atoms.", "The remaining notes are on the crystal's structure and ground state.", "The gap in r²SCAN+rVV10 is typically 20 to 30% too narrow, by our tests."], "values": {"mean_charges_e": {"Ba": 1.37, "P": -1.84, "F": -0.9}, "charges_of_unlike_sites_e": {"Ba1": 1.28, "Ba2": 1.46}, "mean_basin_volumes_Å3": {"Ba": 32.8, "P": 43.1, "F": 20.7}}, "structure": {"cell": {"a": 4.583, "c": 7.153}, "sites": [["Ba", "1a", 0, 0, 0], ["Ba", "1b", "1/3", "2/3", 0.4779], ["P", "1c", "2/3", "1/3", 0.217], ["F", "1a", 0, 0, 0.6343]], "relaxed_in": "r²SCAN+rVV10", "starting_structure": "a calculated one from the Alexandria database"}, "ground_state": {"method": "r²SCAN+rVV10", "program": "our DFT code", "energy_above_hull_meV_per_atom": 118, "magnetic_order": "none"}, "run_times": {"this_property": ["Our DFT code, r²SCAN+rVV10 single point with Bader charges (4 atoms, 384 k-points): 13 s on 4 vCPUs (AMD EPYC)."]}}